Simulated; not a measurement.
{"formula": "Cs4HI2Br", "space_group": "P2/m", "property": "relaxed structure and formation energy", "method": {"name": "r²SCAN+rVV10", "program": "dft"}, "notes": ["A learned potential took the relaxation's first steps, and DFT finished it. No distortion of lower symmetry was looked for, except any that an order of spins or orbitals brings, so the crystal may be unstable against one.", "The values with spin–orbit coupling rest on a further run, with no atom moved. All the others leave it out.", "The hull is built from a list of measured and predicted phases of these elements, in the same method. Most of those were relaxed by a learned potential and then loosely by DFT, which in a few left the potential's cell as it was.", "A label such as Cs1 counts that element's sites, in the structure's order.", "The formation energy is relative to bcc Cs, H₂ molecules, solid I₂ and solid Br₂.", "Our list of phases has no other structure of this formula, so none was compared.", "The gap in r²SCAN+rVV10 is typically 20 to 30% too narrow, by our tests."], "values": {"formation_energy_eV_per_atom": -1.43, "energy_above_hull_meV_per_atom": 61, "cohesive_energy_eV_per_atom": 2.66, "band_gap_eV": 3.47, "gap_is_direct": false, "least_direct_gap_eV": 3.57, "density_g_per_cm3": 3.73, "volume_Å3_per_atom": 48.24, "magnetic_order": "none", "formation_energy_with_spin_orbit_eV_per_atom": -1.423, "band_gap_with_spin_orbit_eV": 3.47, "least_direct_gap_with_spin_orbit_eV": 3.57, "dimensions_of_bonding": 3, "is_polar": false, "nearest_neighbours_Å": {"Cs–H": 3.38, "Cs–Br": 3.56, "Cs–I": 3.73}, "neighbours": {"Cs1": "1 H at 3.38 Å, 2 Br at 3.56 Å and 3 I (2 at 3.74 and 1 at 3.89 Å) [CsHBr₂I₃ octahedron, uneven bonds, angles 85 to 95°]", "Cs2": "2 H at 3.44 Å, 1 Br at 3.56 Å and 3 I (1 at 3.73 and 2 at 3.86 Å) [CsH₂BrI₃ octahedron, uneven bonds, angles 84 to 97°]", "H": "6 Cs (2 at 3.38 and 4 at 3.44 Å)", "I1": "6 Cs (2 at 3.73 and 4 at 3.74 Å)", "I2": "6 Cs (4 at 3.86 and 2 at 3.89 Å)", "Br": "6 Cs at 3.56 Å"}, "lowest_mixture_of_other_formulas": [{"formula": "CsI", "space_group": "Pm-3m", "share_of_atoms": 0.5, "formation_energy_eV_per_atom": -1.802, "structure_is_from": "the Materials Project"}, {"formula": "CsBr", "space_group": "Pm-3m", "share_of_atoms": 0.25, "formation_energy_eV_per_atom": -2.06, "structure_is_from": "the Materials Project"}, {"formula": "CsH", "space_group": "Pm-3m", "share_of_atoms": 0.25, "formation_energy_eV_per_atom": -0.3, "structure_is_from": "the Materials Project"}], "energy_above_that_mixture_meV_per_atom": 61}, "structure": {"cell": {"a": 8.895, "b": 5.139, "c": 8.941, "beta": 109.24}, "sites": [["Cs", "2m", 0.2446, 0, 0.7797], ["Cs", "2n", 0.2274, 0.5, 0.2157], ["H", "1a", 0, 0, 0], ["I", "1f", 0, 0.5, 0.5], ["I", "1g", 0.5, 0, 0.5], ["Br", "1e", 0.5, 0.5, 0]], "relaxed_in": "r²SCAN+rVV10", "before_relaxation": {"source": "a calculated one from the Alexandria database", "space_group": "P2/m", "cell": {"a": 9.071, "b": 5.248, "c": 9.166, "beta": 109.11}, "sites": [["Cs", "2m", 0.2448, 0, 0.7766], ["Cs", "2n", 0.2314, 0.5, 0.2211], ["H", "1a", 0, 0, 0], ["I", "1f", 0, 0.5, 0.5], ["I", "1g", 0.5, 0, 0.5], ["Br", "1e", 0.5, 0.5, 0]]}}, "notes_on_the_results": {"notes": ["The CsH in the mixture lies 7 meV per atom below a measured form, which is in space group Fm-3m (COD 9008622).", "No moments survive from a start with parallel spins.", "The band gap is indirect, from the zone-boundary point k = (0.5, 0.5, 0) to Γ. The least direct gap lies at the zone-boundary point k = (0.5, 0.5, −0.5). Here k is in the reciprocal axes of the conventional cell."], "on_the_method": {"known_error": "On compounds with a large volume per atom in our tests, it missed measured formation enthalpies by 0.06 eV per atom and volumes by 1.7% on average. Its competing phases and elements may have used any of our builds. Put on one zero, their energies agreed within 0.13 meV per atom in nine of ten, but about one magnetic run in fifty ended in another state."}}, "run_times": {"relaxation_and_ground_state": ["The learned potential PET-MAD, first guess at the structure, which DFT may not use (8 atoms): 8 s on 4 vCPUs (AMD EPYC).", "r²SCAN+rVV10 single point, 2 runs (8 atoms): 19 s (16 k-points) and 27 s (32 k-points, spin-polarised) on 4 vCPUs (Intel Xeon).", "r²SCAN+rVV10 relaxation, 2 runs (8 atoms): 10 s (120 k-points, 2 steps) and 12 s (32 k-points, 6 steps) on 16 vCPUs (Intel Xeon).", "r²SCAN+rVV10 single point with band energies (8 atoms, 32 k-points, bands at 47 k-points): 10 s on 16 vCPUs (Intel Xeon).", "r²SCAN+rVV10 single point with band energies (8 atoms, 32 k-points, bands at 26 k-points): 39 s on 4 vCPUs (Intel Xeon).", "r²SCAN+rVV10+SOC single point with band energies (8 atoms, 16 k-points, bands at 12 k-points): 10 s on 16 vCPUs (Intel Xeon).", "Together these used 17 vCPU-minutes."]}}